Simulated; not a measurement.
{"formula": "Ba4CaCu2Cr4F28", "space_group": "C2", "property": "refractive index and optical absorption", "method": {"name": "r²SCAN+U by independent particles, moved to HSE06's gap, without excitons, local fields, phonons or spin–orbit coupling", "program": "dft", "known_error": "We have no test on magnets, and in our tests on 54 other crystals with direct gaps over 1.2 eV, it missed the refractive index measured below the gap by 3% on average."}, "notes": ["HSE06 can hold up moments and open a false gap in a compound that is really a metal, as many with one d electron or a mixed valence are.", "The onsets share the error of HSE06's gap. In our tests on 44 magnetic insulators of 3d metals, HSE06 missed the measured gap, mostly an edge of absorption, by 0.7 eV on average, and was usually too wide.", "Coordinates of k are in the reciprocal axes of the conventional cell.", "The remaining notes are on the crystal's structure and ground state.", "r²SCAN+U can choose the wrong magnetic order, or give one to a crystal that really has none."], "caution": "Some of these results are doubtful; see the notes after them.", "values": {"refractive_index_at_long_wavelengths": 1.89, "electronic_permittivity": 3.57, "refractive_index_at_589_nm": 1.32, "refractive_index_at_589_nm_by_polarisation": {"along b": 1.06, "at 39° from c": 1.21, "at 40° from a": 1.64}, "birefringence_at_long_wavelengths": 0.386, "birefringence_at_589_nm": 0.578, "abbe_number": null, "onset_of_direct_absorption_at_1_per_μm_eV": 1.38, "onset_above_band_gap_eV": 0.01, "onset_of_direct_absorption_at_10_per_μm_eV": 1.38, "direct_absorption_at_589_nm_per_μm": 0.25, "efficiency_of_an_ideal_solar_cell_0.5_μm_thick_by_direct_absorption_percent": 24.6}, "structure": {"cell": {"a": 13.845, "b": 5.259, "c": 14.762, "beta": 91.08}, "sites": [["Ba", "4c", 0.1803, 0, 0.3753], ["Ba", "4c", 0.1909, 0.1079, 0.8692], ["Ca", "2a", 0, 0.621, 0], ["Cu", "4c", 0.0039, 0.5471, 0.2522], ["Cr", "4c", 0.1217, 0.0355, 0.6301], ["Cr", "4c", 0.1195, 0.0626, 0.1241], ["F", "4c", -0.0022, 0.0966, 0.4094], ["F", "4c", 0.0097, 0.9823, 0.9087], ["F", "4c", 0.053, 0.4886, 0.8631], ["F", "4c", 0.0648, 0.6007, 0.361], ["F", "4c", 0.0755, 0.8534, 0.733], ["F", "4c", 0.0839, 0.2441, 0.2314], ["F", "4c", 0.1243, 0.3457, 0.0437], ["F", "4c", 0.1452, 0.7566, 0.5648], ["F", "4c", 0.1203, 0.3267, 0.7031], ["F", "4c", 0.1271, 0.7663, 0.1985], ["F", "4c", 0.1595, 0.849, 0.0261], ["F", "4c", 0.1785, 0.2252, 0.5383], ["F", "4c", 0.2494, 0.6173, 0.8428], ["F", "4c", 0.244, 0.9939, 0.6839]], "relaxed_in": "r²SCAN+U (U = 1 eV on Cr)", "starting_structure": "a calculated one from the Materials Project"}, "ground_state": {"method": "r²SCAN+U", "program": "dft", "energy_above_hull_meV_per_atom": 20, "magnetic_order": "ferrimagnetic", "kind_of_order_is_decided_in_this_method": false}, "notes_on_the_results": {"notes": ["Every transition is moved up by 1.05 eV, which makes the least direct gap 1.38 eV, as in HSE06. That is also its band gap.", "The transition across r²SCAN+U's least direct gap, at the zone-boundary point k = (0, 0, 0.5), is weak: its Kane energy 2|p|²/m is 0.03 eV, as a mean over polarisations. Several states lie at each end, and the Kane energy is summed over those at one end. No transition at that point up to 3.0 eV higher has a mean Kane energy of 1 eV. But absorption is strong just above that gap, so the transition across the least direct gap doesn't describe the edge.", "Up to 8 eV, the mean ε₂, smoothed by 0.1 eV, has peaks of 0.26 at 3.2 eV and 0.71 at 5.6 eV.", "Light of 589 nm lies above the direct gap, so the index there is the real part of a complex one, which we haven't tested and which can change fast with the wavelength. The mean index rises by 0.3109 from 656 to 486 nm, for an Abbe number of 1.1, which doesn't count, since the crystal absorbs at or near those wavelengths.", "Sunlight (AM1.5G) offers 33.8 mA/cm² above the band gap of 1.38 eV, of which a film 500 nm thick on a mirror, with no reflection at its front, absorbs 24.9. With only the radiative loss of a perfect absorber with that gap, a film's efficiency would be 24.6%. That is as uncertain as the absorption near the edge.", "The shift exceeds the gap that it corrects, so the strength of the absorption near the edge is uncertain. Where that absorption is strong, the index is uncertain too, even at long wavelengths. In a magnet one shift for all transitions is crude, and those within an ion's own shell, which colour many such crystals, are missing.", "The remaining notes are on the crystal's structure and ground state.", "The crystal's relaxation moved far from the starting structure.", "The magnetic order is undecided, since the lowest states are too close to rank with confidence.", "The crystal has moments on Cu, which has no U, and in our tests on such compounds the gap in r²SCAN+U was typically a third of HSE06's."]}, "run_times": {"this_property": ["HSE06 single point with band energies (39 atoms, 12 k-points, bands at 4 k-points, spin-polarised): 4.6 min on 16 vCPUs (Intel Xeon).", "r²SCAN+U single point with independent-particle optics (39 atoms, 80 k-points, 40-point k-mesh for the optics, 335 bands, k·p interpolation between the k-points, spin-polarised): 3.8 min on 16 vCPUs (AMD EPYC).", "r²SCAN+U single point with independent-particle optics (39 atoms, 80 k-points, 1 k-point for the optics, 90 empty bands, spin-polarised): 4.2 min on 16 vCPUs (AMD EPYC).", "Together these used 3.4 vCPU-hours."]}}